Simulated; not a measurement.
{"formula": "Y2ScIn3Se6", "space_group": "C2/m", "property": "lattice thermal conductivity", "of": {"temperature_K": 600}, "method": {"name": "the phonons' Boltzmann equation with three-phonon, four-phonon and isotope scattering, and wave-like tunnelling between branches, on forces from r²SCAN+rVV10", "program": "The DFT code, phono3py 4.13 and FourPhonon 1.3, with our own scripts for the force constants", "known_error": "In our tests near 300 K, some in PBEsol, crystals that were too anharmonic for this method or had imaginary modes came out at 0.3 to 4 times the measured value."}, "notes": ["Y and Sc are ordered here on sites with like surroundings, over which a real sample may mix them at random. The conductivity is the ordered model's. Scattering by disorder is left out, so the disordered alloy's may be several times lower, above all where it mixes unlike masses.", "An element's sites are numbered in the order in which the structure lists them.", "Wavevectors q are in the reciprocal axes of the conventional cell."], "caution": "Some of these results are doubtful; see the notes after them.", "values": {"conductivity_W_per_m_K": null}, "structure": {"cell": {"a": 7, "b": 12.108, "c": 7.991, "beta": 106.92}, "sites": [["Y", "4g", 0, 0.3336, 0], ["Sc", "2a", 0, 0, 0], ["In", "2d", 0, 0.5, 0.5], ["In", "4h", 0, 0.1699, 0.5], ["Se", "4i", 0.251, 0, 0.7898], ["Se", "8j", 0.2286, 0.1601, 0.2053]], "relaxed_in": "r²SCAN+rVV10", "starting_structure": "a calculated one from the Alexandria database"}, "ground_state": {"method": "r²SCAN+rVV10", "program": "dft", "energy_above_hull_meV_per_atom": 39, "magnetic_order": "none"}, "notes_on_the_results": {"notes": ["The conductivity isn't settled, since at 600 K the calculated widths of its phonons are on average 21.7% of their frequencies, counting none as over 100%, and we trust this perturbation theory only up to 8%. Without four-phonon scattering, whose calculated rates are unsure once they are so high, the mean width would be 9.3%. The fitted force constants give no imaginary phonon.", "The solution itself came to 0.39 W/(m K), as a mean over directions. That and the figures below may be far off, and count as no values. In our tests, crystals that were too anharmonic mostly came out at 0.4 to 0.9 times their measured conductivities, but CuI at 4 times. The force constants were fitted to the forces in 118 randomly displaced supercells, with Born charges found by perturbation theory with r²SCAN.", "By direction, the solution came to 0.47 W/(m K) along a, 0.45 along b and 0.29 along c, and its principal values are 0.27, 0.45 and 0.47. The lowest lies along the normal to a and b.", "The heat capacity is 1.52 MJ/(m³ K). In displacements as large as classical thermal motion's, the cubic forces are 30% of the harmonic ones. The strongest bonds set that figure, which says little of a loosely held atom. Over all the modes, most of which carry little heat, the phonons' widths are on average 21.7% of their frequencies, and would be 9.3% without four-phonon scattering. Four-phonon collisions make 40% of the scattering of those that carry the heat.", "Half of the heat is carried by phonons below 74 cm⁻¹, and nine tenths below 194, in a spectrum that reaches 255. Half is carried by free paths of over 0.79 nm, in modes that hold 4.7% of the heat capacity. Half is carried by phonons that are faster than 1.6 km/s, and half by those that live longer than 0.53 ps. These medians follow whichever modes still carry the heat, so more scattering can raise them.", "By frequency, in steps of 25 cm⁻¹ from zero, the shares of the heat are 22, 15, 14, 19, 8, 3, 4, 6 and 5%, with 4% above 225. By branch, counted from the lowest at each wavevector, the first 6 carry 16, 8, 2, 2, 7 and 1%, and the other 30 together 64%.", "These are the 8 modes with the largest shares of the heat on this mesh of 810 wavevectors, each with its number of equivalent wavevectors, its frequency, speed and lifetime, and their joint share: branch 1 at q = (0, 1/5, 1/9), ×4, 15 cm⁻¹, 2.2 km/s, 9.4 ps, 2.7%; branch 2 at q = (0, 1/5, 1/9), ×4, 16 cm⁻¹, 2.5 km/s, 5.1 ps, 1.8%; branch 1 at q = (1/9, 0, 1/9), ×2, 17 cm⁻¹, 2.1 km/s, 15 ps, 1.7%; branch 1 at q = (1/9, 0, −1/9), ×2, 11 cm⁻¹, 1.9 km/s, 14 ps, 1.6%; branch 1 at q = (0, 1/5, 0), ×2, 9 cm⁻¹, 1.6 km/s, 17 ps, 1.6%; branch 1 at q = (1/9, 1/5, 1/9), ×4, 18 cm⁻¹, 1.9 km/s, 7.3 ps, 1.3%; branch 2 at q = (1/9, 0, −1/9), ×2, 12 cm⁻¹, 1.9 km/s, 9.3 ps, 1.1%; branch 2 at q = (1/9, 1/5, 0), ×4, 18 cm⁻¹, 2.5 km/s, 2.5 ps, 1.0%. The modes nearest Γ also stand for the longer waves that the mesh misses, so their shares, and those of the lowest frequencies, depend on the mesh. The four-phonon rates are sampled at random, so the lifetime and share of a mode that is scattered mostly that way can be far off.", "It would be 52% higher without four-phonon scattering, the same with one isotope of each element, and the same by relaxation times. Tunnelling between modes gives 57% of it, or 0.22 W/(m K), which is left out of the shares of the heat above. Our own correction for the longest sound waves, which phono3py's mesh samples poorly, gives 3% of the conductivity. In grains of 100 nm, whose walls scatter every phonon, it is 0.39 W/(m K), or 100% as much. That includes 0.22 W/(m K) of tunnelling, which was calculated again with the walls' scattering added to the modes' widths. Of the heat in those grains, tunnelling aside, half is carried below 78 cm⁻¹ and nine tenths below 196, and the lowest three branches carry 23%. With tunnelling, the conductivity within such a grain is 0.46 W/(m K) along a, 0.44 along b and 0.28 along c. Tunnelling isn't calculated again for the mean values without four-phonon scattering and with one isotope of each element, but is held at 0.22 W/(m K).", "By the fitted force constants, the lowest optical mode at Γ is 25 cm⁻¹, moving the atoms mostly along c, with 100% of its kinetic energy on In (66% on In1 and 33% on In2); and the lowest mode of the waves that double the cell, at q = (0, 0, 1/2), is 24 cm⁻¹, moving the atoms mostly along c, with 100% of its kinetic energy on In (67% on In1 and 33% on In2). Under 40 cm⁻¹ the fit can be off by tens of cm⁻¹, and can hide a weak instability. A mode can be low because its atoms are heavy, so these shares needn't show which atom is held most loosely.", "At 600 K its phonons are strongly damped. Heat then also shifts their frequencies, which is left out, and can change the value by a third or more.", "A separate calculation of its harmonic spectrum, by frozen waves, found no imaginary mode at its own wavevectors.", "The remaining notes are on the crystal's structure and ground state.", "At its size, the gap in r²SCAN+rVV10 is typically 20 to 40% too narrow, by our tests, and can be under half the real one."]}, "run_times": {"this_property": ["Drawing of randomly displaced supercells: 1 s on 4 vCPUs (Intel Xeon).", "r²SCAN+rVV10 single point, 122 runs: from 6 s (36 atoms, 2×2×2 k-mesh) to 60 s (60 atoms, 12 k-points) on 16 vCPUs, summing to 40 min.", "r²SCAN DFPT permittivity and Born charges with their ground state (12 atoms, 84 k-points, 288-point k-mesh for the density and further k-points of its own for the field's response): 3.8 min on 16 vCPUs (Intel Xeon).", "phono3py and FourPhonon, phonon Boltzmann transport with three-phonon scattering and randomly sampled four-phonon processes, after a fit of force constants to given forces (12 atoms, 810 three-phonon q-points): 7.3 min on 16 vCPUs (AMD EPYC).", "Together these used 14 vCPU-hours."]}}